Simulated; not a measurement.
{"formula": "Mn2V2O7", "space_group": "P-1", "property": "band gap and magnetic moments under pressure", "method": {"name": "r²SCAN+U (U = 1.7 eV on Mn and 1 eV on V), from cells of slightly less and more volume with the shape and atoms relaxed, at 0 K", "program": "dft", "known_error": "In our tests of r²SCAN on nine mostly stiff crystals without moments, the gap's dE/d ln V was on average 1.0 eV from the measured one and its dE/dP 7 meV per GPa, though a soft crystal's error per GPa can be many times that, and those tests say nothing of a magnet's slopes."}, "notes": ["The remaining notes are on the crystal's structure and ground state.", "In our tests on oxides of divalent Mn or Ni, the gap in r²SCAN with a U was mostly too narrow, by up to 1.8 eV.", "r²SCAN+U can choose the wrong magnetic order, or give one to a crystal that really has none."], "caution": "The crystal's structure or ground state is in some doubt; see the notes after the results.", "values": {"gap_slope_with_pressure_meV_per_GPa": null, "gap_slope_with_log_volume_eV": null, "least_direct_gap_slope_with_log_volume_eV": null, "log_moment_slope_with_log_volume": null, "hydrostatic_bulk_modulus_GPa": null}, "structure": {"cell": {"a": 6.876, "b": 7.95, "c": 10.893, "alpha": 86.99, "beta": 71.82, "gamma": 83.56}, "sites": [["Mn", "2i", 0.0826, 0.1377, 0.0796], ["Mn", "2i", 0.1032, 0.1142, 0.5839], ["Mn", "2i", 0.4037, 0.4064, 0.4052], ["Mn", "2i", 0.4153, 0.4075, 0.9013], ["V", "2i", 0.0552, 0.5997, 0.149], ["V", "2i", 0.0744, 0.7134, 0.6379], ["V", "2i", 0.4318, 0.8326, 0.3686], ["V", "2i", 0.4342, 0.8479, 0.8709], ["O", "2i", 0.0053, 0.3913, 0.2052], ["O", "2i", 0.0274, 0.72, 0.2732], ["O", "2i", 0.0592, 0.9039, 0.7141], ["O", "2i", 0.1198, 0.33, 0.9304], ["O", "2i", 0.1217, 0.3062, 0.4228], ["O", "2i", 0.181, 0.8902, 0.465], ["O", "2i", 0.1883, 0.9136, 0.963], ["O", "2i", 0.3008, 0.591, 0.5617], ["O", "2i", 0.3077, 0.5816, 0.0536], ["O", "2i", 0.3961, 0.1812, 0.0433], ["O", "2i", 0.4025, 0.1815, 0.5429], ["O", "2i", 0.4464, 0.6706, 0.7883], ["O", "2i", 0.4535, 0.647, 0.2935], ["O", "2i", 0.4888, 0.9893, 0.2482]], "relaxed_in": "r²SCAN+U (U = 1.7 eV on Mn and 1 eV on V)", "starting_structure": "a calculated one from the Materials Project"}, "ground_state": {"method": "r²SCAN+U", "program": "dft", "energy_above_hull_meV_per_atom": 0, "band_gap_eV": 1.26, "magnetic_order": "ferromagnetic", "kind_of_order_is_decided_in_this_method": false}, "notes_on_the_results": {"notes": ["Under pressure the cell's shape doesn't follow smoothly, so the numbers that follow may be far off, and don't count as results. With 2% less and more volume (steps of 0.02 in ln V), and the shape and atoms relaxed, in the same magnetic order, the pressure changes by +2.07 and −1.01 GPa, which is a bulk modulus of 77.1 GPa. Each 1% of volume changes a by 0.17%, b by 0.55% and c by 0.33%, and the angles too. The r²SCAN+U gap changes by −110 meV when squeezed and by +193 meV when stretched. Those make no single slope. The squeezed side alone gives a dE/d ln V of 5.51 eV and the stretched side 9.63, and neither counts as a result. The least direct gap changes by −125 meV when squeezed and by +165 meV when stretched. Those make no single slope. The squeezed side alone gives a dE/d ln V of 6.23 eV and the stretched side 8.27, and neither counts as a result. The integral of the spin density's size, which is 0.93 μB per atom, changes by +0.15% when squeezed and by −0.24% when stretched, so d ln m/d ln V is −0.10. The net moment doesn't change.", "The remaining notes are on the crystal's structure and ground state.", "The magnetic order is undecided, since the lowest states are too close to rank with confidence.", "The gap depends on the order: in r²SCAN+U and on the same k-points, another state, with opposed spins and no net moment, has a gap that is 0.23 eV wider."]}, "run_times": {"this_property": ["r²SCAN+U relaxation in a fixed cell, 11 runs (44 atoms, 90 k-points, spin-polarised): from 87 s (2 steps) to 14 min (11 steps) on 16 vCPUs (Intel Xeon), summing to 71 min.", "r²SCAN+U single point with band energies, 3 runs (44 atoms, 90 k-points, spin-polarised): from 2.7 min to 4.4 min (both of those: bands at 84 k-points) on 16 vCPUs (Intel Xeon), summing to 11 min.", "Together these used 22 vCPU-hours."]}}